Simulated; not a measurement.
{"fragment": "N2H4", "formula": "H4N2", "covered_by": "PhEt*, 2 in the cell, or 1.2 a nm²", "abbreviations": {"PhEt": "ethylbenzene, C8H10"}, "face": "Mo(321)", "about": "Part of a network of reactions for the thermal atomic layer deposition of Mo on itself. The slab was cut from the crystal at rev-vdW-DF2's lattice (a = 3.149 Å), and is 8.2 Å thick, with its lowest 45% of atoms held. It has narrow (110) terraces, between close-packed steps. In rev-vdW-DF2's tests of this slab with Cl, CO and an adatom, a finer k-mesh than the energies' moved an energy of adsorption by up to 0.02 eV (0.9%), a wider cell (where the site was the same) by 0.010 eV (0.5%), and more held layers by 0.007 eV (0.4%), where the percentages are of those energies' mean size.", "method": "Plane-wave PAW DFT in our DFT code. rev-vdW-DF2 made the structures and vibrations, from starts that learned potentials proposed, and r²SCAN+rVV10, optB88-vdW and RPBE are single points on those structures. optB88-vdW is close kin to rev-vdW-DF2, so their agreement shows little. RPBE has no dispersion, so it binds large fragments too weakly, to the slab and to each other. A star marks what is adsorbed. Energies are electronic, with no zero-point energy unless they say so. PET-MAD ran with D3 dispersion. The slab is Mo99, with its lowest 45 atoms held, in a cell of 1.67 nm² by 27.5 Å, with a dipole correction. Its k-mesh is 2×2 shifted for structures and 2×2 shifted for energies, which are extrapolated from a Gaussian smearing of 0.2 eV. Each energy had a search for lower electronic states. rev-vdW-DF2's also tested for a magnet, and the other methods have spin only where it found one. In a bond or a structure the slab's atoms are marked (s) and the layer's (l), and z is from the slab's highest atom under the layer alone. Atoms count as bonded within 1.22 times the sum of their covalent radii plus 0.1 Å, and hollows of different stacking aren't told apart. Wavenumbers are with the slab held still, so by the reduced mass the stretch of a bond to one of its atoms is too low, by up to about half where that atom is much the lighter. The layer is held still too, so the stretch of a heavy atom's bond to one of its light atoms can be several times too low. The layer's copies are spectators, and whatever the equation names is added to them. Every structure has that same count, which stay whole on the slab but are arranged anew, and its energy is taken against the layer alone, as its own search arranged it, which needn't be the lowest way. What is added can squeeze the spectators into the rest of a small cell, which can cost more than on a wide face at this coverage. Only a metal atom that is added, bare or in a complex, may bond to spectators, and not if one of its ligands is their like. Any other bond to one counts as another species, and so as another step. Whether such a layer would form, or last at a process's temperature, isn't tested here.", "the_layer_alone_in_rev-vdW-DF2": {"copies_by_their_bonds": {"C to 1 Mo (×2); C to 2 Mo (×4)": 1, "C to 1 Mo (×3); C to 2 Mo (×4); H to 1 Mo": 1}}, "known_errors": ["Against 9 binding energies of H, O and small molecules on Ru, Rh and Ir, derived from measurements, the mean absolute error was 0.33 eV (29% of the mean size) in rev-vdW-DF2, 0.49 (43%) in r²SCAN+rVV10, 0.33 (29%) in optB88-vdW and 0.29 (25%) in RPBE. In rev-vdW-DF2, all of them were too strong. RPBE's error is mostly that of NH₃ and two alkanes, which it binds too weakly or not at all. In rev-vdW-DF2, 7 differences between them of over 0.2 eV (0.61 on average) were 25% off, and 100% had the right sign. So rev-vdW-DF2 missed our pass mark (0.2 eV and 25%, with differences under 50% off and 85% right in sign). Trends between faces are barely tested. No measured case had a halogen, a precursor or a large ligand, or was on Mo or a compound.", "That check is of clean faces. Among spectators only two values were checked, water's binding among O on Ru and CO's barrier to burning among O on Rh (with 0.44 of a layer, against the measured 0.5), and the mean absolute error was 0.18 eV (20% of the mean size) in rev-vdW-DF2, 0.33 (37%) in r²SCAN+rVV10, 0.18 (21%) in optB88-vdW and 0.27 (30%) in RPBE. These are too few for a pass.", "A lower arrangement may exist. A fragment that is no step's reactant has seldom had such a start.", "Of 161 random states and tops on covered faces, a search twice as long from another seed found one lower by over 0.1 eV for 29 (18%), by 1.12 eV at most, and only a higher one for 25. It found one for 1 of the 2 that had none.", "In 14 random cases with no spin in the narrower cells, VASP's r²SCAN+rVV10 gave the saddles' heights over their two ends within 0.008 eV of this program's on average (1.0% of their mean size), and 0.04 eV at worst."], "search": "The learned potential PET-MAD relaxed 65 starts, and then 32 changes to the lowest. Another learned potential relaxed the lowest again. DFT relaxed 4 of the proposed structures.", "reaction": "N2H4(g) → N2H4*", "its_energy_eV": {"covered": {"rev-vdW-DF2": -1.71, "r²SCAN+rVV10": -1.83, "optB88-vdW": -1.74, "RPBE": -0.81, "range": "1.02 eV, 67% of their mean size (0.12 eV without RPBE)", "signs": "agree"}, "clean": {"rev-vdW-DF2": -1.87, "r²SCAN+rVV10": -2.05, "optB88-vdW": -1.85, "RPBE": -1.14}}, "rise_from_the_clean_face_eV": {"rev-vdW-DF2": 0.16, "r²SCAN+rVV10": 0.22, "optB88-vdW": 0.12, "RPBE": 0.33, "range": "0.21 eV, 101% of their mean size (0.10 eV without RPBE)", "signs": "agree"}, "in_rev-vdW-DF2": {"bonded": "N to 1 Mo (×2)", "bonded_on_the_clean_face": "N to 1 Mo (×2)", "bonds_to_the_slab_Å": {"N1–Mo(s)": [2.28], "N4–Mo(s)": [2.3]}, "own_bonds_Å": {"N1–H2": 1.03, "N1–H3": 1.03, "N1–N4": 1.47, "N4–H5": 1.03, "N4–H6": 1.04}, "bader_charge_e": 0.01, "bader_charges_e": {"N1": -0.75, "H2": 0.38, "H3": 0.39, "N4": -0.76, "H5": 0.36, "H6": 0.39}, "work_function_eV": {"the_layer_alone": 3.6, "with_it": 3.19}, "wavenumbers_cm-1": "72 148 162 296 347 459 529 850 1023 1053 1165 1315 1525 1549 3072 3283 3293 3397", "to_the_nearest_spectators_Å": ["H3–H(l) 2.36", "H6–H(l) 3.68"], "structure_Å": "N1 0.00 0.00 2.01; H2 0.36 -0.70 2.67; H3 -0.87 0.41 2.39; N4 1.03 1.02 1.83; H5 1.41 1.35 2.73; H6 0.57 1.82 1.35; Mo(s) -0.12 -0.96 -0.06; Mo(s) 2.31 0.49 -0.01; H(l) -2.75 1.81 2.17; H(l) 1.61 5.30 1.99"}, "notes": ["Some of the clean face's values are from a cell of another width."], "run_times": ["a search for a fragment's layers with the learned potential PET-MAD (225 atoms): 5,498 s on 16 vCPUs (AMD EPYC).", "anneals by molecular dynamics, and relaxations with a learned potential, and not DFT (135 atoms): 91 s on one shared H100.", "relaxations with a learned potential, and not DFT, 2 runs (135 to 141 atoms): 1 s each on one shared H100.", "rev-vdW-DF2 relaxation of a slab in our DFT code, 8 runs (135 to 141 atoms): 321 to 758 s each on 16 vCPUs (AMD EPYC, Intel Xeon).", "rev-vdW-DF2 single point on a slab in our DFT code, with a search for lower electronic states, 3 runs (135 to 141 atoms): 79 to 937 s each on 16 vCPUs (AMD EPYC, Intel Xeon).", "a search for a fragment's poses with the learned potential PET-MAD (105 atoms): 317 s on 16 vCPUs (Intel Xeon).", "a search for a fragment's poses among spectators with the learned potential PET-MAD (141 atoms): 385 s on 16 vCPUs (AMD EPYC).", "r²SCAN+rVV10 single point on a slab in our DFT code, with a search for lower electronic states, 2 runs (135 to 141 atoms): 343 to 502 s each on 16 vCPUs (AMD EPYC).", "optB88-vdW single point on a slab in our DFT code, with a search for lower electronic states, 2 runs (135 to 141 atoms): 86 to 121 s each on 16 vCPUs (AMD EPYC, Intel Xeon).", "RPBE single point on a slab in our DFT code, with a search for lower electronic states, 2 runs (135 to 141 atoms): 60 to 113 s each on 16 vCPUs (AMD EPYC, Intel Xeon).", "rev-vdW-DF2 force constants of an adsorbate by finite differences in our DFT code (141 atoms): 3,154 s on 16 vCPUs (AMD EPYC)."]}